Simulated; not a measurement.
{"series": "Exchange of X in SiH2X2 with HF, in the gas", "what_changes": "the ligand X", "about": "These values are gathered from the members' own records, and the series may have further members that aren't given here. A pair of members is compared in the methods that have both. The methods disagree on it if two put it in opposite orders, each by more than any stated margin, and it's otherwise too close to tell if one is within that margin. Signs are counted likewise. A percentage is null where the mean size is within the margin. Agreement between methods doesn't show that they're right.", "quantities": [{"quantity": "the reaction's enthalpy at 298 K, in kJ/mol", "methods_and_checks": ["Single points, in Gaussian bases, on PBE0-D3(BJ) structures, with shared vibrational and spin–orbit terms. CCSD(T) is in a triple-zeta basis, with MP2's correction to quadruple zeta. A member may never have been made. The check that follows covers only the members that are marked as within it. On 30 measured exchange enthalpies (nearly all the mean, per ligand, of replacing all of a centre's halides, methyls or hydrides with HF or water), ωB97M-V is off by a mean of 5 kJ/mol (11%), and passes the marks that were set beforehand."], "members": [{"member": "SiH2Me2 (X = Me)", "note": "It's within the check.", "ωB97M-V": -137.6, "PBE0-D3(BJ)": -128.2, "r²SCAN-D4": -141.2, "ωB97M(2)": -138.0, "CCSD(T)": -138.8}, {"member": "SiH2(SiH3)2 (X = SiH3, silyl)", "ωB97M-V": -115.9, "PBE0-D3(BJ)": -92.0, "r²SCAN-D4": -108.4, "ωB97M(2)": -115.5, "CCSD(T)": -112.5}, {"member": "SiH2Cl2 (X = Cl)", "note": "It's within the check.", "ωB97M-V": -44.1, "PBE0-D3(BJ)": -35.9, "r²SCAN-D4": -45.2, "ωB97M(2)": -45.0, "CCSD(T)": -46.5}, {"member": "SiH2Br2 (X = Br)", "note": "It's within the check.", "ωB97M-V": -47.2, "PBE0-D3(BJ)": -36.0, "r²SCAN-D4": -47.7, "ωB97M(2)": -45.3, "CCSD(T)": -47.7}, {"member": "SiH2I2 (X = I)", "note": "It's within the check.", "ωB97M-V": -54.8, "PBE0-D3(BJ)": -39.7, "r²SCAN-D4": -54.2, "ωB97M(2)": -51.5, "CCSD(T)": -53.6}, {"member": "SiH2(NHtBu)2 (X = NHtBu, tert-butylamido)", "ωB97M-V": -86.6, "PBE0-D3(BJ)": -81.8, "r²SCAN-D4": -91.6, "ωB97M(2)": -87.4, "CCSD(T)": -87.1}, {"member": "SiH2(NMe2)2 (X = NMe2, dimethylamido)", "ωB97M-V": -84.7, "PBE0-D3(BJ)": -78.4, "r²SCAN-D4": -87.3, "ωB97M(2)": -84.4, "CCSD(T)": -84.1}, {"member": "SiH2(NEt2)2 (X = NEt2, diethylamido)", "ωB97M-V": -87.8, "PBE0-D3(BJ)": -82.6, "r²SCAN-D4": -93.1, "ωB97M(2)": -88.2, "CCSD(T)": -87.0}], "agreement": {"margin": 4.0, "all methods": {"on_each_member's_sign": {"agree": 8, "disagree": 0}, "on_each_pair's_order": {"agree": 22, "disagree": 0, "too_close_to_tell": 6}}, "PBE0-D3(BJ) against ωB97M-V": {"on_each_member's_sign": {"agree": 8, "disagree": 0}, "on_each_pair's_order": {"agree": 22, "disagree": 0, "too_close_to_tell": 6}, "mean_difference": 10.5, "mean_absolute_difference_as_percent_of_the_mean_size": 12.8, "mean_absolute_difference_in_changes_between_members_as_percent_of_their_mean_size": 18.1}, "r²SCAN-D4 against ωB97M-V": {"on_each_member's_sign": {"agree": 8, "disagree": 0}, "on_each_pair's_order": {"agree": 24, "disagree": 0, "too_close_to_tell": 4}, "mean_difference": -1.25, "mean_absolute_difference_as_percent_of_the_mean_size": 4.0, "mean_absolute_difference_in_changes_between_members_as_percent_of_their_mean_size": 11.7}, "ωB97M(2) against ωB97M-V": {"on_each_member's_sign": {"agree": 8, "disagree": 0}, "on_each_pair's_order": {"agree": 24, "disagree": 0, "too_close_to_tell": 4}, "mean_difference": 0.425, "mean_absolute_difference_as_percent_of_the_mean_size": 1.3, "mean_absolute_difference_in_changes_between_members_as_percent_of_their_mean_size": 4.2}, "CCSD(T) against ωB97M-V": {"on_each_member's_sign": {"agree": 8, "disagree": 0}, "on_each_pair's_order": {"agree": 24, "disagree": 0, "too_close_to_tell": 4}, "mean_difference": 0.175, "mean_absolute_difference_as_percent_of_the_mean_size": 1.6, "mean_absolute_difference_in_changes_between_members_as_percent_of_their_mean_size": 5.2}}}, {"quantity": "the saddle point's enthalpy over the separate reactants at 298 K, in kJ/mol", "methods_and_checks": ["Single points, in Gaussian bases, on PBE0-D3(BJ) structures, with shared vibrational and spin–orbit terms. CCSD(T) is in a triple-zeta basis, with MP2's correction to quadruple zeta. A member may never have been made. The check that follows covers only the members that are marked as within it. A check on 9 measured activation energies (of β-hydride elimination from alkyls of B, Al and Ga, and of the decay of SiH4, Si2H6 and GeH4) missed its marks, as only 5 gave a saddle in PBE0. With ωB97M-V added for such saddles, 9 of the same cases give one, and ωB97M-V is off by a mean of 10 kJ/mol (6.3%), and most on Si2H6, whose saddle lies under its products. Its changes between like molecules are 83% off, and too few are clear for a verdict. Any complex of the two reactants isn't calculated here. Where a Lewis acid meets a base such as NH3 or H2O, the barrier from their complex can be higher by 100 kJ/mol or more."], "members": [{"member": "SiH2Me2 (X = Me)", "ωB97M-V": 139.6, "PBE0-D3(BJ)": 134.3, "r²SCAN-D4": 124.1, "ωB97M(2)": 148.1, "CCSD(T)": 153.4}, {"member": "SiH2(SiH3)2 (X = SiH3, silyl)", "ωB97M-V": 143.1, "PBE0-D3(BJ)": 140.0, "r²SCAN-D4": 127.5, "ωB97M(2)": 151.7, "CCSD(T)": 159.8}, {"member": "SiH2Cl2 (X = Cl)", "ωB97M-V": 98.0, "PBE0-D3(BJ)": 95.9, "r²SCAN-D4": 88.4, "ωB97M(2)": 106.5, "CCSD(T)": 110.9}, {"member": "SiH2Br2 (X = Br)", "ωB97M-V": 94.7, "PBE0-D3(BJ)": 92.9, "r²SCAN-D4": 84.6, "ωB97M(2)": 102.9, "CCSD(T)": 107.0}, {"member": "SiH2I2 (X = I)", "ωB97M-V": 97.3, "PBE0-D3(BJ)": 96.0, "r²SCAN-D4": 86.9, "ωB97M(2)": 105.8, "CCSD(T)": 110.1}, {"member": "SiH2(NHtBu)2 (X = NHtBu, tert-butylamido)", "ωB97M-V": 2.9, "PBE0-D3(BJ)": -1.8, "r²SCAN-D4": -8.2, "ωB97M(2)": 5.4, "CCSD(T)": 11.2}, {"member": "SiH2(NMe2)2 (X = NMe2, dimethylamido)", "ωB97M-V": 0.6, "PBE0-D3(BJ)": -1.4, "r²SCAN-D4": -8.0, "ωB97M(2)": 3.0, "CCSD(T)": 8.6}, {"member": "SiH2(NEt2)2 (X = NEt2, diethylamido)", "note": "The saddle lies below the separate reactants, which first bind to each other.", "ωB97M-V": -3.1, "PBE0-D3(BJ)": -2.6, "r²SCAN-D4": -12.6, "ωB97M(2)": -0.7, "CCSD(T)": 5.0}], "agreement": {"margin": 4.0, "all methods": {"on_each_member's_sign": {"agree": 5, "disagree": 3}, "on_each_pair's_order": {"agree": 21, "disagree": 0, "too_close_to_tell": 7}}, "PBE0-D3(BJ) against ωB97M-V": {"on_each_member's_sign": {"agree": 5, "disagree": 0, "too_close_to_tell": 3}, "on_each_pair's_order": {"agree": 21, "disagree": 0, "too_close_to_tell": 7}, "mean_difference": -2.47, "mean_absolute_difference_as_percent_of_the_mean_size": 3.6, "mean_absolute_difference_in_changes_between_members_as_percent_of_their_mean_size": 3.1}, "r²SCAN-D4 against ωB97M-V": {"on_each_member's_sign": {"agree": 5, "disagree": 0, "too_close_to_tell": 3}, "on_each_pair's_order": {"agree": 22, "disagree": 0, "too_close_to_tell": 6}, "mean_difference": -11.3, "mean_absolute_difference_as_percent_of_the_mean_size": 15.6, "mean_absolute_difference_in_changes_between_members_as_percent_of_their_mean_size": 4.2}, "ωB97M(2) against ωB97M-V": {"on_each_member's_sign": {"agree": 5, "disagree": 0, "too_close_to_tell": 3}, "on_each_pair's_order": {"agree": 22, "disagree": 0, "too_close_to_tell": 6}, "mean_difference": 6.2, "mean_absolute_difference_as_percent_of_the_mean_size": 8.6, "mean_absolute_difference_in_changes_between_members_as_percent_of_their_mean_size": 4.6}, "CCSD(T) against ωB97M-V": {"on_each_member's_sign": {"agree": 5, "disagree": 0, "too_close_to_tell": 3}, "on_each_pair's_order": {"agree": 22, "disagree": 0, "too_close_to_tell": 6}, "mean_difference": 11.6, "mean_absolute_difference_as_percent_of_the_mean_size": 16.0, "mean_absolute_difference_in_changes_between_members_as_percent_of_their_mean_size": 5.2}}}]}